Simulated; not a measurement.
{"formula": "C10H9Cl3IO4S4", "space_group": "P-1", "property": "relaxed structure and formation energy", "method": {"name": "r²SCAN+rVV10", "program": "dft", "known_error": "On molecular and organic crystals with hydrogen in our tests, none with a Hubbard U, it put 14 formation energies 0.1 eV per atom below their measured enthalpies, and made volumes 5% too small, on average. Its competing phases and elements may have used any of our builds. Put on one zero, their energies agreed within 0.13 meV per atom in nine of ten, but about one magnetic run in fifty ended in another state."}, "notes": ["The values with spin–orbit coupling rest on a further run, with no atom moved. All the others leave it out.", "The hull is built from a list of measured and predicted phases of these elements, in the same method. Most of those were relaxed by a learned potential and then loosely by DFT, which in a few left the potential's cell as it was.", "The formation energy leaves out zero-point energy, which matters with so much hydrogen.", "The cohesive energy is relative to free atoms, and not to free molecules.", "An organic compound can lie far above the hull and still keep, since its bonds change only over high barriers.", "The groups are judged by their atoms' distances, and leave out bonds to metals.", "A label such as C1 counts that element's sites, in the structure's order.", "The formation energy is relative to graphite, H₂ molecules, O₂ molecules, orthorhombic S₈, solid I₂ and Cl₂ molecules.", "Our list of phases has no other structure of this formula, so none was compared."], "caution": "Some of these results are doubtful; see the notes after them.", "structure": {"cell": {"a": 8.413, "b": 8.683, "c": 12.414, "alpha": 83.87, "beta": 74.53, "gamma": 73.56}, "sites": [["C", "2i", 0.0363, 0.1885, 0.0386], ["C", "2i", 0.0669, 0.8842, 0.8773], ["C", "2i", 0.144, 0.3648, 0.8727], ["C", "2i", 0.182, 0.0532, 0.7116], ["C", "2i", 0.2271, 0.1596, 0.6122], ["C", "2i", 0.233, 0.6336, 0.5105], ["C", "2i", 0.2824, 0.2893, 0.9122], ["C", "2i", 0.3198, 0.9688, 0.7491], ["C", "2i", 0.4146, 0.1522, 0.6088], ["C", "2i", 0.482, 0.0029, 0.6806], ["H", "2i", 0.1241, 0.5839, 0.5425], ["H", "2i", 0.1422, 0.2813, 0.62], ["H", "2i", 0.1399, 0.4544, 0.8049], ["H", "2i", 0.2157, 0.1126, 0.5372], ["H", "2i", 0.3239, 0.5711, 0.439], ["H", "2i", 0.4178, 0.2601, 0.645], ["H", "2i", 0.4942, 0.1486, 0.5236], ["H", "2i", 0.4398, 0.9743, 0.2683], ["H", "2i", 0.5611, 0.8991, 0.6309], ["O", "2i", 0.0558, 0.349, 0.2548], ["O", "2i", 0.1655, 0.5682, 0.2657], ["O", "2i", 0.1984, 0.3476, 0.3955], ["O", "2i", 0.3554, 0.3164, 0.2061], ["S", "2i", 0.0126, 0.9779, 0.219], ["S", "2i", 0.0451, 0.6799, 0.0599], ["S", "2i", 0.2532, 0.1542, 0.0233], ["S", "2i", 0.2856, 0.839, 0.862], ["I", "2i", 0.5195, 0.3375, 0.8529], ["Cl", "2i", 0.1539, 0.8369, 0.4692], ["Cl", "2i", 0.1945, 0.3936, 0.2808], ["Cl", "2i", 0.3406, 0.6163, 0.6187]], "relaxed_in": "r²SCAN+rVV10", "before_relaxation": {"source": "a measured one from the Crystallography Open Database", "space_group": "P-1", "cell": {"a": 8.434, "b": 8.483, "c": 12.944, "alpha": 83.08, "beta": 77.92, "gamma": 73.86}, "sites": [["C", "2i", 0.0387, 0.1813, 0.0392], ["C", "2i", 0.0546, 0.894, 0.8777], ["C", "2i", 0.1221, 0.3712, 0.8814], ["C", "2i", 0.1425, 0.0748, 0.7181], ["C", "2i", 0.1734, 0.1874, 0.6181], ["C", "2i", 0.2109, 0.6594, 0.5178], ["C", "2i", 0.2651, 0.2935, 0.9149], ["C", "2i", 0.2851, 0.987, 0.7488], ["C", "2i", 0.3574, 0.1799, 0.6125], ["C", "2i", 0.4369, 0.0238, 0.6774], ["H", "2i", 0.0947, 0.6597, 0.5529], ["H", "2i", 0.101, 0.3008, 0.6264], ["H", "2i", 0.1203, 0.4515, 0.8235], ["H", "2i", 0.1558, 0.1441, 0.5549], ["H", "2i", 0.2542, 0.5665, 0.4712], ["H", "2i", 0.3669, 0.2788, 0.6416], ["H", "2i", 0.4168, 0.1763, 0.5379], ["H", "2i", 0.4855, 0.9545, 0.2816], ["H", "2i", 0.498, 0.9326, 0.6313], ["O", "2i", 0.0762, 0.3335, 0.2535], ["O", "2i", 0.192, 0.5538, 0.2517], ["O", "2i", 0.227, 0.3399, 0.3853], ["O", "2i", 0.3688, 0.2935, 0.2104], ["S", "2i", 0.0417, 0.961, 0.2097], ["S", "2i", 0.0575, 0.679, 0.0534], ["S", "2i", 0.2522, 0.1503, 0.0215], ["S", "2i", 0.2708, 0.849, 0.8578], ["I", "2i", 0.4973, 0.3441, 0.8561], ["Cl", "2i", 0.2098, 0.8457, 0.4409], ["Cl", "2i", 0.2168, 0.3793, 0.2757], ["Cl", "2i", 0.3384, 0.6315, 0.6154]]}}, "values": {"formation_energy_eV_per_atom": -0.017, "energy_above_hull_meV_per_atom": 519, "cohesive_energy_eV_per_atom": 4.12, "band_gap_eV": 0.74, "gap_is_direct": false, "least_direct_gap_eV": 0.78, "density_g_per_cm3": 2.2, "volume_Å3_per_atom": 13.51, "magnetic_order": "none", "formation_energy_with_spin_orbit_eV_per_atom": -0.016, "band_gap_with_spin_orbit_eV": 0.74, "least_direct_gap_with_spin_orbit_eV": 0.78, "covalent_groups_of_non_metals_per_formula_unit": {"C9H7IS4": 1, "CH2Cl2": 1, "ClO4": 1}, "dimensions_of_bonding": 0, "is_polar": false, "nearest_neighbours_Å": {"C–H": 1.08, "C–C": 1.35, "O–Cl": 1.44, "C–S": 1.72, "C–Cl": 1.77, "C–I": 2.08}, "neighbours": {"C1 and C2": "1 C at 1.39 Å and 2 S at 1.72 to 1.73 Å", "C3": "1 H at 1.08 Å, 1 C at 1.35 Å and 1 S at 1.72 Å (C–C–S 117°)", "C4 and C8": "2 C at 1.35 to 1.49 Å (112 to 113° apart) and 1 S at 1.72 Å", "C5, C9 and C10": "2 H at 1.09 Å (106 to 107° apart) and 2 C at 1.49 to 1.55 Å (C–C–C 102 to 107°)", "C6": "2 H at 1.08 Å (113° apart) and 2 Cl at 1.77 and 1.78 Å (Cl–C–Cl 112°)", "C7": "1 C at 1.35 Å, 1 S at 1.73 Å (C–C–S 117°) and 1 I at 2.08 Å", "H1, H2, H3, H4, H5, H6, H7, H8 and H9": "1 C at 1.08 to 1.09 Å", "O1, O2, O3 and O4": "1 Cl at 1.44 to 1.47 Å", "S1, S2, S3 and S4": "2 C at 1.72 to 1.73 Å (95 to 96° apart)", "I": "1 C at 2.08 Å", "Cl1 and Cl3": "1 C at 1.77 to 1.78 Å", "Cl2": "4 O (1 at 1.44, 2 at 1.45 and 1 at 1.47 Å)"}, "lowest_mixture_of_other_formulas": [{"formula": "(H3O)Cl", "space_group": "R3m", "share_of_atoms": 0.484, "formation_energy_eV_per_atom": -0.969, "structure_is_from": "the Materials Project"}, {"formula": "C", "share_of_atoms": 0.306}, {"formula": "S", "share_of_atoms": 0.129}, {"formula": "CO2", "space_group": "Pa-3", "share_of_atoms": 0.048, "formation_energy_eV_per_atom": -1.384, "structure_is_from": "the Materials Project"}, {"formula": "I2", "share_of_atoms": 0.032}], "energy_above_that_mixture_meV_per_atom": 519}, "measured": ["Measured at 100 K: a = 8.434 Å, b = 8.483 Å, c = 12.944 Å, α = 83.08°, β = 77.92° and γ = 73.86° (Shin et al., Dalton transactions, 2014; COD 7029371). The relaxed volume is 3.5% smaller. In the measured cell, the relaxed fractional coordinates put the farthest atom 0.65 Å from its measured place."], "notes_on_the_results": {"notes": ["DFT reaches this structure both by itself and after a learned potential has taken the relaxation's first steps. No distortion of lower symmetry was looked for, except any that an order of spins or orbitals brings, so the crystal may be unstable against one.", "The crystal's relaxation moved far from the starting structure.", "The strongest bonds, judged by their lengths, form separate C₉H₇S₄I, CH₂Cl₂ and ClO₄ groups, and the shortest contact between those is H–H at 2.20 Å. That joins two of one kind of part, and not parts of different kinds. Between atoms other than H it is O–S at 2.87 Å.", "No lower state came from starting with parallel spins.", "The band gap is indirect, from the zone-boundary point k = (0, 0, 0.5) to the zone-boundary point k = (0.5, 0, 0). The least direct gap lies at the zone-boundary point k = (0.5, 0, 0). Here k is in the reciprocal axes of the conventional cell.", "In our tests on crystals of molecules, so narrow a gap in r²SCAN+rVV10 was typically 25 to 40% narrower than HSE06's, which may itself be too narrow."]}, "run_times": {"relaxation_and_ground_state": ["The learned potential PET-MAD, first guess at the structure, which DFT may not use (62 atoms): 35 s on 4 vCPUs (Intel Xeon).", "r²SCAN+rVV10 single point, 7 runs (62 atoms): from 14 s (18 k-points, light settings) to 74 s (24 k-points, spin-polarised, light settings) on 16 vCPUs, summing to 3.5 min.", "r²SCAN+rVV10 relaxation, 8 runs (62 atoms): from 31 s (24 k-points, 2 steps) to 4.9 min (24 k-points, 24 steps) on 16 vCPUs (Intel Xeon), summing to 19 min.", "r²SCAN+rVV10 single point with band energies, 2 runs (62 atoms, 32 k-points): 29 s (bands at 24 k-points) and 77 s (bands at 78 k-points) on 16 vCPUs (Intel Xeon).", "r²SCAN+rVV10+SOC single point with band energies (62 atoms, 18 k-points, bands at 12 k-points): 63 s on 16 vCPUs (Intel Xeon).", "Together these used 6.8 vCPU-hours."]}}